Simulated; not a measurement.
{"formula": "ZnCN2", "space_group": "I-42d", "property": "band gap", "method": {"name": "HSE06, without phonons or spin–orbit coupling, but for the values that name the coupling", "program": "dft"}, "notes": ["HSE06's band edges were sought on its k-mesh, at points where the ground state's bands lie at or near their edges, and where its own levels pointed to a narrower gap. So a place that symmetry doesn't fix is usually taken from those bands, and is only rough.", "Coordinates of k are in the reciprocal axes of the conventional cell."], "caution": "The crystal's structure or ground state is in some doubt; see the notes after the results.", "values": {"band_gap_eV": 4.9, "gap_type": "indirect", "valence_top_at": "near k = (0, 0, 0.4)", "conduction_bottom_at": "Γ", "least_direct_gap_eV": 5.3, "least_direct_gap_at": "near k = (0, 0, 0.1)", "band_gap_with_spin_orbit_eV": 4.9}, "measured": ["Measured: band gap 4.32 eV (indirect gap)."], "structure": {"cell": {"a": 8.785, "c": 5.412}, "sites": [["Zn", "8d", 0.0464, 0.25, 0.125], ["C", "8d", 0.5686, 0.25, 0.125], ["N", "16e", 0.0724, 0.6913, 0.4201]], "relaxed_in": "r²SCAN", "starting_structure": "a measured one from the Crystallography Open Database"}, "ground_state": {"method": "r²SCAN", "program": "dft", "energy_above_hull_meV_per_atom": 0, "band_gap_eV": 3.86, "magnetic_order": "none"}, "notes_on_the_results": {"notes": ["Spin–orbit coupling doesn't change the gap in r²SCAN on this structure, and so is taken not to change HSE06's.", "The remaining notes are on the crystal's structure and ground state.", "Learned potentials relaxed some other structures of this formula and put them higher, and DFT didn't calculate them, so one may still be lower."], "on_the_method": {"known_error": "In our tests on crystals other than halides to which it gave 4 to 6 eV, HSE06 missed 14 measured band gaps by 0.4 eV on average, nearly always too narrow, and 28 edges of absorption by as much, either way."}}, "run_times": {"this_property": ["HSE06 single point with band energies (16 atoms, 45 k-points, bands at 3 k-points): 61 s on 16 vCPUs (AMD EPYC).", "r²SCAN+SOC single point with band energies (16 atoms, 45 k-points, with a search for the band edges): 2.7 min on 16 vCPUs (AMD EPYC).", "Together these used 59 vCPU-minutes.", "Of these, the runs added for a study of the band edges with spin–orbit coupling used 43 vCPU-minutes."]}}